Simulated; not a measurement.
{"formula": "La3Cu2Zn9", "space_group": "Immm", "property": "plasma frequency and Fermi velocity", "method": {"name": "r²SCAN", "program": "The DFT code and BoltzTraP2 26.3.1", "known_error": "In our tests on 28 metals, its plasma frequencies missed the measured ones by 13% in the median and were mostly too high, most of all in the magnets Fe and FeSn, at 1.7 and 2.6 times the measured."}, "notes": ["BoltzTraP2 interpolated the bands from 372 irreducible k-points. The sums over the Fermi surface are at 300 K, without spin–orbit coupling. The plasma frequency is Drude's, unscreened. All electrons are taken to have one mean free path λ, which isn't calculated. Correlations that make electrons heavier are left out."], "values": {"plasma_frequency_eV": 2.89, "rms_fermi_velocity_1e5_m_per_s": 3.46, "resistivity_times_mean_free_path_1e-16_ohm_m2": 22.2, "lowest_plasma_frequency_eV": 2.55, "highest_plasma_frequency_eV": 3.41, "resistivity_times_mean_free_path_along_best_axis_1e-16_ohm_m2": 17.0, "resistivity_times_mean_free_path_along_worst_axis_1e-16_ohm_m2": 26.7}, "structure": {"cell": {"a": 4.445, "b": 8.984, "c": 13.141}, "sites": [["La", "2a", 0, 0, 0], ["La", "4i", 0, 0, 0.3004], ["Cu", "4h", 0, 0.1906, 0.5], ["Zn", "2d", 0.5, 0, 0.5], ["Zn", "8l", 0, 0.2852, 0.1285], ["Zn", "8l", 0, 0.3552, 0.3419]], "relaxed_in": "r²SCAN", "starting_structure": "a calculated one from the Alexandria database"}, "ground_state": {"method": "r²SCAN", "program": "dft", "energy_above_hull_meV_per_atom": 45, "magnetic_order": "none"}, "notes_on_the_results": {"notes": ["The plasma frequency is 3.41 eV along a, 2.64 along c and 2.55 along b, with a root mean square of 2.89. On their own k-mesh, these sums have 0.50 states per eV and atom at the Fermi level.", "The resistivity times λ is 17.0 × 10⁻¹⁶ Ω m² along a, 25.7 along c and 26.7 along b, with a harmonic mean of 22.2."]}, "run_times": {"this_property": ["r²SCAN single point with band energies, 5 runs (14 atoms, 189 k-points): from 9 s (bands at 60 k-points) to 32 s (bands at 320 k-points) on 16 vCPUs (AMD EPYC), summing to 1.9 min.", "BoltzTraP2, band interpolation and Boltzmann transport, 3 runs (14 atoms, 8 bands): from 3 s (60 irreducible k-points) to 4 s (372 irreducible k-points) on 4 vCPUs (AMD EPYC), summing to 10 s.", "Together these used 31 vCPU-minutes."]}}